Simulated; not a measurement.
{"series": "Zn(Me-amd)* (Me-amd is N,N'-dimethylacetamidinate, C4H9N2), on the clean faces of conductors", "what_changes": "the face", "about": "These values are gathered from the members' own records, and the series may have further members that aren't given here. A pair of members is compared in the methods that have both. The methods disagree on it if two put it in opposite orders, each by more than any stated margin, and it's otherwise too close to tell if one is within that margin. Signs are counted likewise. A percentage is null where the mean size is within the margin. Agreement between methods doesn't show that they're right.", "quantities": [{"quantity": "the energy of Zn(solid) + 4 CH4(g) + 2 NH3(g) → Zn(Me-amd)* + 6.5 H2(g), in eV", "methods_and_checks": ["Plane-wave PAW DFT. rev-vdW-DF2 made the structures and vibrations, from starts that learned potentials proposed, and r²SCAN+rVV10, optB88-vdW and RPBE are single points on those structures. optB88-vdW is close kin to rev-vdW-DF2, so their agreement shows little, and RPBE has no dispersion, so it binds large fragments too weakly. A star marks what is adsorbed. Each fragment is alone in its cell on a clean face, where a film that grows is crowded and rough. Energies are electronic, with no zero-point energy unless they say so. Against 9 binding energies of H, O and small molecules on Ru, Rh and Ir, derived from measurements, the mean absolute error was 0.33 eV (29% of the mean size) in rev-vdW-DF2, 0.49 (43%) in r²SCAN+rVV10, 0.33 (29%) in optB88-vdW and 0.29 (25%) in RPBE. In rev-vdW-DF2, all of them were too strong. RPBE's error is mostly that of NH₃ and two alkanes, which it binds too weakly or not at all. In rev-vdW-DF2, 7 differences between them of over 0.2 eV (0.61 on average) were 25% off, and 100% had the right sign. So rev-vdW-DF2 missed our pass mark (0.2 eV and 25%, with differences under 50% off and 85% right in sign). Trends between faces are barely tested. No measured case had a halogen, a precursor or a large ligand, or was on Mo or a compound. In all 26 whole reactions that were checked against tabulated enthalpies (of metal halides, carbonyls and RuO₄), all four methods put the way from the gaseous precursor to the film too far uphill, by a mean 1.6 to 1.9 eV a molecule (47% to 57% of the mean size). Their spread doesn't show this error, and how it's shared among the steps is unknown."], "members": [{"member": "Co(0001)", "note": "In DFT 1 of its 5 starts didn't stay whole, and the lowest of those became Zn* + Me-amd*, so this minimum may be a high and short-lived one, whose energy is no guide to how strongly the face binds it.", "rev-vdW-DF2": 3.33, "r²SCAN+rVV10": 3.78, "optB88-vdW": 3.15, "RPBE": 5.31}, {"member": "Cu(111)", "rev-vdW-DF2": 3.79, "r²SCAN+rVV10": 4.17, "optB88-vdW": 3.59, "RPBE": 5.56}, {"member": "Ir(111)", "note": "In DFT 2 of its 5 starts didn't stay whole, and the lowest of those became Zn* + Me-amd*, so this minimum may be a high and short-lived one, whose energy is no guide to how strongly the face binds it.", "rev-vdW-DF2": 2.37, "r²SCAN+rVV10": 2.67, "optB88-vdW": 2.29, "RPBE": 4.83}, {"member": "Ni(111)", "note": "In DFT 1 of its 5 starts didn't stay whole, and the lowest of those became Zn* + Me-amd*, so this minimum may be a high and short-lived one, whose energy is no guide to how strongly the face binds it.", "rev-vdW-DF2": 3.17, "r²SCAN+rVV10": 3.7, "optB88-vdW": 2.98, "RPBE": 5.09}, {"member": "Rh(111)", "rev-vdW-DF2": 2.63, "r²SCAN+rVV10": 3.01, "optB88-vdW": 2.5, "RPBE": 5.05}, {"member": "Ru(0001)", "note": "In DFT 2 of its 5 starts didn't stay whole, and the lowest of those became Zn* + Me-amd*, so this minimum may be a high and short-lived one, whose energy is no guide to how strongly the face binds it.", "rev-vdW-DF2": 2.41, "r²SCAN+rVV10": 2.84, "optB88-vdW": 2.31, "RPBE": 4.82}], "agreement": {"margin": 0.05, "all methods but RPBE": {"on_each_member's_sign": {"agree": 6, "disagree": 0}, "on_each_pair's_order": {"agree": 14, "disagree": 0, "too_close_to_tell": 1}}, "all methods": {"on_each_member's_sign": {"agree": 6, "disagree": 0}, "on_each_pair's_order": {"agree": 13, "disagree": 0, "too_close_to_tell": 2}}, "r²SCAN+rVV10 against rev-vdW-DF2": {"on_each_member's_sign": {"agree": 6, "disagree": 0}, "on_each_pair's_order": {"agree": 14, "disagree": 0, "too_close_to_tell": 1}, "mean_difference": 0.412, "mean_absolute_difference_as_percent_of_the_mean_size": 14.0, "mean_absolute_difference_in_changes_between_members_as_percent_of_their_mean_size": 13.6}, "optB88-vdW against rev-vdW-DF2": {"on_each_member's_sign": {"agree": 6, "disagree": 0}, "on_each_pair's_order": {"agree": 14, "disagree": 0, "too_close_to_tell": 1}, "mean_difference": -0.147, "mean_absolute_difference_as_percent_of_the_mean_size": 5.0, "mean_absolute_difference_in_changes_between_members_as_percent_of_their_mean_size": 8.8}, "RPBE against rev-vdW-DF2": {"on_each_member's_sign": {"agree": 6, "disagree": 0}, "on_each_pair's_order": {"agree": 13, "disagree": 0, "too_close_to_tell": 2}, "mean_difference": 2.16, "mean_absolute_difference_as_percent_of_the_mean_size": 73.2, "mean_absolute_difference_in_changes_between_members_as_percent_of_their_mean_size": 51.7}}}]}